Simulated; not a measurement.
{"formula": "UPtGa5", "space_group": "P4/mmm", "property": "surface energy and work function", "of": {"face": "(0 0 1)", "termination": "half a plane of Pt, with 2 Ga at 1.39 Å beneath it as cut"}, "method": {"name": "r²SCAN on a slab", "program": "dft", "known_error": "In our r²SCAN tests on four faces of Fe and Ni, work functions were 0.25 to 1.0 eV too low, and Fe's mean surface energy matched measurement; other magnets' are untested."}, "notes": ["The slab was started in the crystal's magnetic order, and no other was tried at the face.", "Its f electrons can settle in other orbitals than the crystal's, which isn't checked directly. In our tests that moved a metal's surface energy by about 0.1 J/m², and made an oxide's far too high.", "The surface stress is rough: in our test on one face of a metal, it went from 0.8 to 1.9 N/m with the mesh and the thickness.", "The moments are sizes, for each element's outermost atoms, however deep those lie. Each is within a sphere whose radius is about 0.4 of its atom's shortest bond, so a change in that bond at the face changes the value by that alone.", "The cut leaves half of one plane on each side, and a face that ends in a whole plane can have very different values.", "The cut breaks 21.4 Pt–Ga (2.57 Å) and 10.7 Ga–Ga (2.79 Å) bonds per nm², for the two new faces together.", "The slab is bare and stoichiometric. A learned potential (PET-OMat) chose its cut and starting positions, from which r²SCAN relaxed it. A reconstruction may have been missed, and no other thickness was tried.", "The values leave out spin–orbit coupling.", "The remaining notes are on the crystal's structure and ground state.", "A partly filled 5f shell has several states in r²SCAN, and a calculation can end in one that is up to 0.1 eV per atom above the lowest, with another gap and another ranking of the magnetic orders. In our tests, r²SCAN's volumes for metals with moments on uranium ran from 4% too small to 7% too large.", "DFT can miss strong correlation in the 5f bands of uranium, so the real states at the Fermi level may be quite different.", "r²SCAN can give a metal moments that are too large, or that the real one lacks, and can choose the wrong order."], "caution": "Some of these results are doubtful; see the notes after them.", "structure": {"cell": {"a": 4.327, "c": 6.873}, "sites": [["U", "1a", 0, 0, 0], ["Pt", "1b", 0, 0, 0.5], ["Ga", "1c", 0.5, 0.5, 0], ["Ga", "4i", 0, 0.5, 0.297]], "relaxed_in": "r²SCAN", "starting_structure": "a calculated one from the Materials Project", "slab": {"atoms": 28, "thickness_A": 13.7, "surface_cell": {"a": 6.12, "b": 6.12, "gamma": 90.0}}}, "values": {"surface_energy_J_per_m2": 1.34, "work_function_eV": 4.34, "tensile_surface_stress_averaged_over_directions_N_per_m": 0.4, "outer_atoms_move_out_from_slab_middle_A": {"Pt": -0.65}, "moment_within_spheres_of_topmost_atoms_μB": {"U": 2.17}, "their_moment_within_spheres_in_the_crystal_μB": {"U": 2.18}}, "ground_state": {"method": "r²SCAN", "program": "dft", "energy_above_hull_meV_per_atom": 0, "magnetic_order": "antiferromagnetic"}, "notes_on_the_results": {"notes": ["Those differ slightly, which adds to the error of any difference between the runs, and can by itself fail a check.", "Another cut of this face gives 1.23 J/m², as the mean of its two sides.", "The remaining notes are on the crystal's structure and ground state.", "The ground state's moments on uranium are the spins alone, without the orbital moments that spin–orbit coupling brings. The real moments on uranium, and their order, may be quite different, and in many such metals they vanish."]}, "run_times": {"this_property": ["The learned potential PET-OMat, first guess at the structure, which DFT may not use (14 atoms): 9 s on 4 vCPUs (AMD EPYC).", "The learned potential PET-OMat, screening and relaxations of candidate slabs, 3 runs (at most 96 atoms): from 31 s (1 face) to 3.9 min (12 faces) on 16 vCPUs, summing to 5.8 min.", "r²SCAN relaxation in a fixed cell, with its SCF unconverged (70 atoms, 12 k-points, spin-polarised, cell with vacuum): 62 min on 16 vCPUs (Intel Xeon).", "r²SCAN relaxation in a fixed cell (70 atoms, 12 k-points, spin-polarised, cell with vacuum, 7 steps): 4.9 h on 32 vCPUs (Intel Xeon).", "r²SCAN relaxation in a fixed cell, 2 runs (spin-polarised, cell with vacuum, 5 steps): 6.9 min (28 atoms, 36 k-points) and 11 min (42 atoms, 25 k-points) on 16 vCPUs.", "r²SCAN single point (70 atoms, 27 k-points, spin-polarised, cell with vacuum): 73 min on 32 vCPUs (Intel Xeon).", "r²SCAN single point, 2 runs (spin-polarised, cell with vacuum): 4.0 min (28 atoms, 81 k-points) and 18 min (42 atoms, 49 k-points) on 16 vCPUs.", "r²SCAN single point, 4 runs (spin-polarised): from 67 s (28 atoms, 81 k-points, cell with vacuum) to 2.5 min (14 atoms, 810 k-points) on 16 vCPUs, summing to 7.1 min.", "r²SCAN relaxation in a fixed cell (28 atoms, 36 k-points, spin-polarised, cell with vacuum, 6 steps): 59 s on 16 vCPUs (Intel Xeon).", "Together these used 226 vCPU-hours.", "These runs were for 4 cuts of its faces together."]}}